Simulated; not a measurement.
{"formula": "Cs2RbAu3Sb2", "space_group": "R-3m", "property": "Bader charges", "method": {"name": "r²SCAN+rVV10, with Bader's analysis of the density", "program": "our DFT code", "known_error": "In our tests on over 100 crystals, our DFT code's and VASP's mean charges of an element differed by 0.01 e in the median, and by about 0.3 e at most, in perchlorates, where our DFT code's match a calculation with all the electrons."}, "notes": ["A Bader charge is not an oxidation state: in a salt it's usually smaller, and in an alloy it also counts how the atoms share the space.", "Our own script averages the atoms' charges, and gives any maximum of the density on a bond between two like atoms of a non-metal or metalloid to those atoms.", "The values leave out spin–orbit coupling.", "The remaining notes are on the crystal's structure and ground state.", "The gap in r²SCAN+rVV10 is typically 20 to 30% too narrow, by our tests."], "values": {"mean_charges_e": {"Cs": 0.72, "Rb": 0.81, "Au": -0.54, "Sb": -0.32}, "mean_basin_volumes_Å3": {"Cs": 36.4, "Rb": 33.5, "Au": 31.2, "Sb": 41.2}}, "structure": {"cell": {"a": 6.645, "c": 22.144}, "sites": [["Cs", "6c", 0, 0, 0.4177], ["Rb", "3a", 0, 0, 0], ["Au", "9d", 0.5, 0, 0.5], ["Sb", "6c", 0, 0, 0.2498]], "relaxed_in": "r²SCAN+rVV10", "starting_structure": "a calculated one from the Open Quantum Materials Database"}, "ground_state": {"method": "r²SCAN+rVV10", "program": "our DFT code", "energy_above_hull_meV_per_atom": 32, "magnetic_order": "none"}, "run_times": {"this_property": ["Our DFT code, r²SCAN+rVV10 single point with Bader charges (8 atoms, 196 k-points): 32 s on 4 vCPUs (Intel Xeon)."]}}